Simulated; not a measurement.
{"formula": "Ba2Pt6GaSn", "space_group": "C2/m", "property": "Bader charges", "method": {"name": "r²SCAN, with Bader's analysis of the density", "program": "our DFT code", "known_error": "In our tests on over 100 crystals, our DFT code's and VASP's mean charges of an element differed by 0.01 e in the median, and by about 0.3 e at most, in perchlorates, where our DFT code's match a calculation with all the electrons."}, "notes": ["Sites are numbered by element in the order of the structure's list, and are given only where an element's atoms differ by 0.05 e or more.", "A Bader charge is not an oxidation state: in a salt it's usually smaller, and in an alloy it also counts how the atoms share the space.", "Our own script averages the atoms' charges, and gives any maximum of the density on a bond between two like atoms of a non-metal or metalloid to those atoms.", "Electrons between the atoms, as in an electride, count as an atom's unless the density has a maximum there.", "The values leave out spin–orbit coupling."], "values": {"mean_charges_e": {"Ba": 1.39, "Pt": -0.69, "Ga": 0.64, "Sn": 0.73}, "charges_of_unlike_sites_e": {"Pt1": -0.61, "Pt2": -0.73}, "mean_basin_volumes_Å3": {"Ba": 26.0, "Pt": 24.0, "Ga": 14.1, "Sn": 19.8}}, "structure": {"cell": {"a": 12.62, "b": 5.632, "c": 8.649, "beta": 131.55}, "sites": [["Ba", "4i", 0.2549, 0, 0.6989], ["Pt", "4i", 0.2468, 0, 0.1119], ["Pt", "8j", 0.0302, 0.2457, 0.7848], ["Ga", "2a", 0, 0, 0], ["Sn", "2d", 0, 0.5, 0.5]], "relaxed_in": "r²SCAN", "starting_structure": "a calculated one from the Alexandria database"}, "ground_state": {"method": "r²SCAN", "program": "our DFT code", "energy_above_hull_meV_per_atom": 55, "magnetic_order": "none"}, "run_times": {"this_property": ["Our DFT code, r²SCAN single point with Bader charges (10 atoms, 384 k-points): 20 s on 16 vCPUs (AMD EPYC)."]}}